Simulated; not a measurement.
{"material": "amorphous Ta₅₆Ga₃₀Hf₁₄ oxide", "nominal_atomic_percent": {"Ga": 9.58, "Hf": 4.47, "O": 68.05, "Ta": 17.89}, "how_its_cells_were_made": "The learned potential PET-MAD-S 1.6 cooled 6 melts of about 100 atoms (starting temperature 4100 to 4500 K) at 90 to 98 K/ps, with its pressure corrected to DFT's, to 45% of their starting temperature, and then to 300 K in a few ps. VASP, in r²SCAN+rVV10 without spin, then relaxed each glass's atoms and volume at 0 K. Springs kept the hot anions from pairing. So fast a quench leaves more disorder than a real glass has, and the composition may really crystallise or unmix.", "cell": "Number 1 of 6. One cell's values scatter about the glass's.", "atoms_in_the_cell": {"Ga": 10, "Hf": 4, "O": 68, "Ta": 18}, "structure": {"method": "A learned potential's quench, last relaxed in r²SCAN+rVV10 by our DFT code.", "cubic_cell_side_angstrom": 11.072, "positions_angstrom": {"Ga": [[1.04, 9.33, 8.54], [5.11, 7.96, 5.31], [5.75, 1.37, 3.17], [1.21, 1.58, 2.99], [9.97, 10.64, 10.47], [1.87, 6.41, 3.09], [7.39, 5.18, 8.55], [2.3, 6.94, 6.28], [8.4, 2.73, 3.69], [8.37, 10.79, 3.74]], "Hf": [[5.1, 6.21, 2.38], [5.26, 9.7, 1.98], [10.53, 6.72, 7.65], [10.79, 4.99, 4.74]], "O": [[6.48, 4.64, 10.17], [0.89, 5.9, 9.1], [3.47, 9.28, 1.04], [0.96, 1.22, 7.62], [5.21, 9.73, 5.75], [6.68, 3.91, 7.44], [0.86, 8.91, 2.79], [3.57, 5.02, 9.79], [2.83, 2.55, 2.6], [6.5, 4.84, 1.77], [4.68, 2.01, 4.48], [3.72, 0.56, 10.52], [9.12, 5.67, 8.58], [6.23, 6.65, 8.61], [4.06, 6.98, 6.4], [9.6, 7.09, 0.87], [0.03, 6.41, 3.14], [7.82, 10.66, 8.24], [4.5, 0.49, 2.04], [10.54, 10.38, 8.71], [0.04, 10.53, 6.11], [3.94, 7.85, 9.67], [6.85, 1.68, 10.39], [9.37, 4.2, 3.73], [8.76, 3.51, 0.57], [2.96, 9.99, 8.23], [10.87, 7.97, 9.36], [0.45, 4.85, 0.23], [7.08, 2.29, 2.3], [0.04, 2.65, 2.14], [1.84, 4.81, 4.13], [5.55, 6.97, 0.54], [1.83, 9.68, 10.24], [7.08, 2.65, 5.0], [5.19, 8.04, 3.34], [4.86, 2.89, 0.69], [1.69, 3.55, 8.01], [5.75, 1.11, 7.13], [2.64, 10.15, 5.72], [10.69, 3.41, 9.46], [8.46, 7.37, 3.5], [2.16, 7.69, 4.52], [9.32, 1.2, 3.92], [10.37, 1.27, 10.9], [5.71, 9.88, 0.04], [9.37, 8.43, 7.15], [9.46, 1.37, 7.3], [9.13, 9.68, 2.53], [9.48, 6.23, 5.83], [10.4, 8.48, 4.62], [1.1, 8.3, 6.96], [6.58, 10.73, 3.21], [10.51, 3.67, 6.28], [1.17, 0.03, 4.02], [5.28, 10.24, 8.74], [6.8, 7.38, 5.7], [3.34, 1.25, 6.67], [4.59, 4.75, 3.67], [10.78, 9.58, 0.61], [0.86, 5.85, 6.39], [4.08, 3.78, 6.11], [8.24, 10.29, 10.81], [1.78, 0.42, 1.45], [8.36, 9.93, 5.44], [1.62, 2.34, 4.83], [1.98, 2.79, 10.92], [1.34, 7.52, 0.67], [3.23, 6.26, 1.95]], "Ta": [[1.5, 9.65, 1.11], [3.84, 9.73, 10.04], [9.94, 8.03, 2.52], [3.36, 1.82, 0.81], [8.54, 7.83, 5.4], [6.79, 3.46, 0.61], [4.36, 10.74, 7.02], [5.02, 6.32, 9.95], [0.03, 6.73, 10.82], [6.85, 11.01, 9.86], [1.81, 4.3, 9.64], [5.77, 2.78, 6.28], [3.36, 3.57, 4.36], [10.54, 3.01, 0.4], [10.84, 2.66, 7.75], [1.02, 9.28, 4.8], [9.32, 10.53, 7.11], [1.67, 0.79, 5.93]]}}, "density": {"method": "The volume that VASP's r²SCAN+rVV10 gave after the learned potential's quench.", "known_error": "It was 4% from the measured density (root mean square) in 45 oxide glasses and dense films.", "g_per_cm3": 7.04}, "thermal_conductivity": {"method": "Calculated by the harmonic theory of Allen and Feldman, in r²SCAN+rVV10 without spin, by our plane-wave PAW DFT code. That relaxed the cell's atoms again at its volume, to 0.003 eV/Å, and found its force constants by perturbation theory, at 500 eV and Γ. They were interpolated to 4×4×4 wavevectors, with the long-ranged forces of the Born charges. A mode's diffusivity sums its couplings to the others by the heat flux, and we gave that sum's delta function a Gaussian's standard deviation of 1.1 meV, which is four spacings of the lower half of the modes. The modes have Bose–Einstein statistics, and the structure is frozen at every temperature. Anharmonicity, the long free paths of sound waves, any electrons' heat and a film's interfaces are left out.", "known_error": "It usually reads low, and it failed its check on films. For about 55 bulk oxide glasses at room temperature, it gave a median 0.8 of the measured value, and 0.65 to 1.1 for eight in ten. About a quarter of those were measured as diffusivities, which we multiplied by our own heat capacities. For 19 oxide and nitride films the median was 0.8 too, but that range was 0.5 to 1.6, and it predicted the changes between one laboratory's films no better than assuming none. In–Zn and In–Ga–Zn oxides read 0.45 to 0.75, and no oxide of Hf or Zr could be checked. Other temperatures are nearly unchecked, and the cold values can be much lower still, as Si₃N₄'s was at 100 K.", "cautions": ["Some of these results are doubtful; see the notes after them."], "at_300_k_w_per_m_k": 0.645, "along_x_y_and_z_at_300_k_w_per_m_k": [0.62, 0.632, 0.684], "by_temperature_w_per_m_k": {"100 K": 0.335, "150 K": 0.45, "200 K": 0.534, "250 K": 0.597, "300 K": 0.645, "400 K": 0.709, "500 K": 0.747, "600 K": 0.77}, "notes_on_the_results": {"cautions": ["In this cell, some interpolated modes away from Γ are imaginary, and are left out."]}}, "dielectric_response": {"method": "Perturbation theory in r²SCAN+rVV10 by our DFT code, on a shifted 2×2×2 mesh, with the ions' part from the harmonic modes at Γ. One soft mode can dominate that part in a cell.", "known_error": "These weren't themselves checked against measurements. In 356 oxide cells both constants were a median 2% above those of a method in VASP, whose static constant erred by about 25% against measured oxides. That one was 1.6 to 1.8 times too high for five of nine films with much La or Zr, and only 0.4 to 0.6 of the four highest measured constants, those of Nb₂O₅, SrTa₂O₆, LaLuO₃ and a bismuth borate.", "electronic_dielectric_constant": 3.95, "static_dielectric_constant": 16.2, "mean_born_charges_e": {"Ga": 3.18, "Hf": 5.06, "O": -2.3, "Ta": 5.78}}, "run_times": ["r²SCAN+rVV10 relaxation, perturbation theory with a field and Allen–Feldman sums in our DFT code (100 atoms): 563 s on 16 vCPUs (AMD EPYC)."]}